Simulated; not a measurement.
{"formula": "Ti2Cu3Al", "space_group": "P6_3/mmc", "property": "optical response and colour of a metal", "method": {"name": "r²SCAN", "program": "dft", "known_error": "In our tests on 21 metals, its reflectance near 633 nm missed the measured one by 4 percentage points in the median, but by 19 to 28 in copper, TiN and AuAl₂, and in an earlier test by 38 in VN."}, "notes": ["The spectrum is that of independent particles, without local fields or spin–orbit coupling. The free electrons' damping isn't calculated, but taken as 0.1 eV. The transitions between bands are smeared by 0.1 eV, and their lifetimes, which would smooth peaks and dips, are left out.", "A reflectance is a flat surface's at normal incidence, and the colour is that of its mirror reflection in daylight. They and ε are means over polarisations. The film is free-standing and has that mean ε, and the sunlight is AM1.5G. The sphere is far smaller than the wavelength, and a value for a range is a mean over photon energy.", "r²SCAN puts the filled d bands of Cu too high, so any transitions from them begin too low, in a true metal by some tenths of an eV. These are the figures of the magnetic order that is given, and can change much with that order. The plasma energy and colour can be far off if the moments are false.", "The lowest plasmon is taken as the first energy at which ε₁ rises through zero with an ε₂ under 2, or under 5 if that zero is sharp. The strongest peak of energy loss can lie far higher. Over 8 eV ε₁ often grazes zero, so the plasmon can be many eV wide, and another zero could have counted. Its energy hasn't been tested against measurement.", "The remaining notes are on the crystal's structure and ground state.", "r²SCAN can give a metal moments that are too large, or that the real one lacks, and can choose the wrong order."], "structure": {"cell": {"a": 4.945, "c": 7.881}, "sites": [["Ti", "4f", "1/3", "2/3", 0.0634], ["Cu", "6h", 0.8289, 0.6578, 0.25], ["Al", "2a", 0, 0, 0]], "relaxed_in": "r²SCAN", "starting_structure": "a calculated one from the Alexandria database"}, "values": {"unscreened_plasma_energy_of_free_electrons_eV": 3.98, "least_unscreened_plasma_energy_over_polarisations_eV": 3.77, "polarisation_of_plasmon_and_onset": "along c", "lowest_plasmon_eV": 14.97, "interband_onset_eV": null, "reflectance_percent": {"450 nm": 55, "550 nm": 57, "633 nm": 58, "650 nm": 59}, "permittivity_at_633_nm": {"ε1": -5.2, "ε2": 18}, "interband_ε2": {"0.5 eV": 71, "0.75 eV": 59, "1 eV": 42, "1.25 eV": 33, "1.5 eV": 25, "2 eV": 18, "3 eV": 9.1, "5 eV": 6.9}, "plasmonic_quality_−ε1/ε2_at_633_nm": 0.28, "colour_CIELAB": {"L*": 80, "a*": -2, "b*": 2, "C*": 3}, "sunlight_absorbed_by_an_opaque_piece_percent": 38, "daylight_through_a_10_nm_film_percent": 25, "width_of_hyperbolic_range_eV": 0.0, "absorption_of_a_small_sphere_in_water_um2_per_um3": {"400 to 700 nm": 20, "700 to 1350 nm": 4.9}, "mean_interband_ε2_from_800_to_2500_nm": 45}, "ground_state": {"method": "r²SCAN", "program": "dft", "energy_above_hull_meV_per_atom": 0, "magnetic_order": "ferromagnetic"}, "notes_on_the_results": {"notes": ["The free electrons' plasma energy is 3.98 eV (3.8 across c and 4.4 along c). The plasmon is given for light polarised along c, where the crystal conducts best. That polarisation's ε₁ first rises through zero at 4.16 eV, but with an ε₂ of 6.7 that is too damped to count as a plasmon. The lowest zero that is sharp, or has little loss, is the plasmon at 14.97 eV.", "Up to 8 eV, the mean ε₂ of the transitions between bands has a local peak of 8.2 at 6.2 eV. For light polarised along c, the ε₂ of the transitions between bands is already over 1 at 0.3 eV, the lowest energy that is looked at, so no onset is given. A clear window, in which it stays under 1 just above the plasmon, is looked for only where the plasmon lies under 5 eV.", "At 633 nm, depending on the polarisation, it reflects 59% across c and 57% along c, a contrast of 2 points.", "The absorption of a small sphere of it in water has no strong, clear peak between 0.5 and 5 eV, but rises to 67 μm² per μm³ by 5 eV. The sphere's plasmon needs ε₁ near −3.5 and a small ε₂.", "From 5.04 eV to 5.81 eV, ε₁ is negative for one polarisation and positive for another, and that is the widest of several such stretches. But to count as hyperbolic it has to be larger in size than ε₂ in both, and no such range is 0.05 eV wide. Within that stretch it comes nearest at 5.56 eV, where ε is −0.75 + 6.3i across c and 1.6 + 7.0i along c."]}, "run_times": {"this_property": ["r²SCAN single point with independent-particle optics (12 atoms, 700 k-points, 162 bands, k·p interpolation between the k-points, spin-polarised): 81 s on 16 vCPUs (Intel Xeon)."]}}